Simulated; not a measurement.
{"formula": "Ca12Bi4N3Se", "space_group": "Im-3m", "property": "electric field gradients and quadrupole couplings", "method": {"name": "r²SCAN+rVV10", "program": "dft", "known_error": "In our tests on 74 crystals, 83 quadrupole couplings of various elements lay typically 10% from the measured ones, and within 25% four times in five, though small ones can be far off."}, "notes": ["The gradients are for atoms at rest. Vzz is the tensor's principal value of largest size. A coupling is the size of eQVzz/h, for the isotope's tabulated quadrupole moment Q (Stone, IAEA, INDC(NDS)-0833, 2021, and for Bi arXiv:2503.19488). A site's number counts its element's sites in the structure's order. The gradients are calculated with harder PAW data than usual, which can change the gradients at elements other than Bi by about a tenth.", "Spin–orbit coupling is left out, which can move the gradients at and beside Bi. In our tests it moved some heavy elements' by next to nothing, and Bi's in Bi₂Se₃ by over half."], "caution": "Some of these results are doubtful; see the notes after them.", "values": {"sites": {"Ca1": {"Vzz_1e21_V_per_m2": -7.38, "asymmetry": 0.0, "isotope": "43Ca", "quadrupole_coupling_size_MHz": 7.28, "highest_NQR_line_MHz": 1.56}, "Ca2": {"Vzz_1e21_V_per_m2": -8.72, "asymmetry": 0.0, "isotope": "43Ca", "quadrupole_coupling_size_MHz": 8.6, "highest_NQR_line_MHz": 1.84}, "Bi": {"Vzz_1e21_V_per_m2": -4.8, "asymmetry": 0.0, "Vzz_axis": "along ⟨111⟩", "isotope": "209Bi", "quadrupole_coupling_size_MHz": 49.0, "highest_NQR_line_MHz": 8.17}, "N": {"Vzz_1e21_V_per_m2": -2.35, "asymmetry": 0.0, "isotope": "14N", "quadrupole_coupling_size_MHz": 1.16, "highest_NQR_line_MHz": 0.871}, "Se": {"Vzz_1e21_V_per_m2": 0.0}}}, "structure": {"cell": {"a": 10.016}, "sites": [["Ca", "12d", 0.25, 0, 0.5], ["Ca", "12e", 0.2728, 0, 0], ["Bi", "8c", 0.25, 0.25, 0.25], ["N", "6b", 0, 0.5, 0.5], ["Se", "2a", 0, 0, 0]], "relaxed_in": "r²SCAN+rVV10", "starting_structure": "a calculated one from the Alexandria database"}, "ground_state": {"method": "r²SCAN+rVV10", "program": "dft", "energy_above_hull_meV_per_atom": 63, "magnetic_order": "none"}, "notes_on_the_results": {"notes": ["Among the atoms of Bi, Vzz lies along 4 different directions.", "By Löwdin's projections, Bi's p orbital along the axis of Vzz holds 1.40 electrons, and the two across it 1.38 each on average. These counts move charge from anions to cations, so they compare only between sites with like neighbours, and to about 0.03 electron. In our tests an imbalance of under 0.2 electron followed the gradient poorly.", "At Ca1, Ca2 and N, a coarser mesh of k-points may change the gradient by up to a quarter, or by 0.04 × 10²¹ V/m² where it is small.", "The remaining notes are on the crystal's structure and ground state.", "The ground state's Fermi level lies about 0.6 eV above a gap of about 1.0 eV, with 1 electron between them for every 20 atoms."]}, "run_times": {"this_property": ["r²SCAN+rVV10 single point with electric field gradients, 2 runs (20 atoms, 800 eV cutoff): 33 s (6×6×6 k-mesh) and 41 s (8×8×8 k-mesh) on 16 vCPUs (Intel Xeon).", "r²SCAN+rVV10 single point (20 atoms, 6×6×6 k-mesh): 10 s on 16 vCPUs (AMD EPYC).", "Together these used 22 vCPU-minutes."]}}